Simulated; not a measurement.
{"formula": "La4Pd5Pt2", "space_group": "P2/m", "property": "relaxed structure and formation energy", "method": {"name": "r²SCAN", "program": "our DFT code", "known_error": "On alloys and other crystals with few anions or none in our tests, it missed measured formation enthalpies by 0.05 eV per atom and volumes by 1.5% on average. Its competing phases and elements may have used any of our builds. Put on one zero, their energies agreed within 0.13 meV per atom in nine of ten, but about one magnetic run in fifty ended in another state."}, "notes": ["A learned potential took the relaxation's first steps, and DFT finished it. No distortion of lower symmetry was looked for, except any that an order of spins or orbitals brings, so the crystal may be unstable against one.", "The values with spin–orbit coupling rest on a further run, with no atom moved. All the others leave it out. In our tests on six compounds, our DFT code and VASP differed by 0.01 eV per atom on average in the coupling's effect on the formation energy.", "The hull is built from a list of measured and predicted phases of these elements, in the same method. Most of those were relaxed by a learned potential and then loosely by DFT, which in a few left the potential's cell as it was.", "In our tests the cohesive energies of 22 transition metals missed by 0.4 eV per atom on average, and a compound carries its elements' errors in proportion.", "The states at the Fermi level are averaged over about 0.1 eV.", "A label such as La1 counts that element's sites, in the structure's order.", "The formation energy is relative to double hcp La, fcc Pd (ferromagnetic in r²SCAN, unlike the real metal; the moments lower that metal by about 10 meV per Pd atom) and fcc Pt.", "Our list of phases has no other structure of this formula, so none was compared."], "structure": {"cell": {"a": 7.245, "b": 4.013, "c": 8.542, "beta": 94.01}, "sites": [["La", "2m", 0.255, 0, 0.602], ["La", "2m", 0.2635, 0, 0.1211], ["Pd", "1b", 0, 0.5, 0], ["Pd", "2n", 0.0201, 0.5, 0.3264], ["Pd", "2n", 0.3393, 0.5, 0.8696], ["Pt", "2n", 0.4044, 0.5, 0.355]], "relaxed_in": "r²SCAN", "before_relaxation": {"source": "a calculated one from the Alexandria database", "space_group": "P2/m", "cell": {"a": 7.272, "b": 4.02, "c": 8.614, "beta": 94.1}, "sites": [["La", "2m", 0.2554, 0, 0.6008], ["La", "2m", 0.2651, 0, 0.1215], ["Pd", "1b", 0, 0.5, 0], ["Pd", "2n", 0.0202, 0.5, 0.327], ["Pd", "2n", 0.3409, 0.5, 0.8698], ["Pt", "2n", 0.4046, 0.5, 0.3555]]}}, "values": {"formation_energy_eV_per_atom": -0.966, "energy_above_hull_meV_per_atom": 30, "cohesive_energy_eV_per_atom": 5.29, "band_gap_eV": 0.0, "states_at_fermi_level_per_eV_per_atom": 0.52, "unenhanced_sommerfeld_coefficient_mJ_per_K2_per_mol_of_atoms": 1.22, "density_g_per_cm3": 9.9, "volume_Å3_per_atom": 22.52, "magnetic_order": "none", "formation_energy_with_spin_orbit_eV_per_atom": -0.95, "band_gap_with_spin_orbit_eV": 0.0, "states_at_fermi_level_with_spin_orbit_per_eV_per_atom": 0.51, "dimensions_of_bonding": 3, "is_polar": false, "nearest_neighbours_Å": {"Pt–Pt": 2.75, "Pd–Pt": 2.76, "Pd–Pd": 2.77, "La–Pd": 2.91}, "neighbours": {"La1": "6 Pd (2 at 2.92, 2 at 3.07 and 2 at 3.45 Å), 4 Pt (2 at 3.16 and 2 at 3.18 Å) and 6 La at 3.97 to 4.11 Å", "La2": "8 Pd at 2.91 to 3.50 Å and 2 Pt at 2.96 Å", "Pd1": "4 Pd (2 at 2.77 and 2 at 2.78 Å) and 4 La at 2.91 Å", "Pd2": "1 Pt at 2.78 Å, 3 Pd (1 at 2.78 and 2 at 3.00 Å) and 6 La (2 at 2.92, 2 at 3.26 and 2 at 3.45 Å)", "Pd3": "1 Pt at 2.76 Å, 3 Pd (1 at 2.77, 1 at 3.00 and 1 at 3.11 Å) and 6 La (2 at 3.02, 2 at 3.07 and 2 at 3.50 Å)", "Pt": "1 Pt at 2.75 Å, 2 Pd at 2.76 and 2.78 Å and 6 La (2 at 2.96, 2 at 3.16 and 2 at 3.18 Å)"}, "lowest_mixture_of_other_formulas": [{"formula": "LaPd3", "space_group": "Pm-3m", "share_of_atoms": 0.455, "formation_energy_eV_per_atom": -0.82, "structure_is_from": "the Materials Project"}, {"formula": "LaPt", "space_group": "Cmcm", "share_of_atoms": 0.364, "formation_energy_eV_per_atom": -1.273, "structure_is_from": "the Materials Project"}, {"formula": "La3Pd5", "space_group": "Fdd2", "share_of_atoms": 0.182, "formation_energy_eV_per_atom": -0.879, "structure_is_by_analogy": true}], "energy_above_that_mixture_meV_per_atom": 30}, "notes_on_the_results": {"notes": ["The relaxed crystal is itself among the listed phases, one from Alexandria.", "No lower state came from starting with parallel or opposed spins."]}, "run_times": {"relaxation_and_ground_state": ["The learned potential PET-MAD, first guess at the structure, which DFT may not use (11 atoms): 16 s on 4 vCPUs (AMD EPYC).", "Our DFT code, r²SCAN single point, 3 runs (11 atoms): from 19 s (40 k-points, spin-polarised) to 20 s (140 k-points, light settings) on 4 vCPUs (AMD EPYC), summing to 58 s.", "Our DFT code, r²SCAN single point, 9 runs: from 10 s (11 atoms, 140 k-points, spin-polarised, light settings) to 25 s (22 atoms, 72 k-points, spin-polarised, light settings) on 16 vCPUs (AMD EPYC), summing to 2.5 min.", "Our DFT code, r²SCAN relaxation, 2 runs (11 atoms): 17 s (168 k-points, 5 steps) and 24 s (336 k-points, 3 steps) on 16 vCPUs (AMD EPYC).", "Our DFT code, r²SCAN single point with band energies (11 atoms, 192 k-points, bands at 266 k-points): 20 s on 16 vCPUs (AMD EPYC).", "Our DFT code, r²SCAN single point with density of states (11 atoms, 72 k-points, 576-point k-mesh for the density of states): 18 s on 16 vCPUs (AMD EPYC).", "Our DFT code, r²SCAN+SOC single point with density of states (11 atoms, 72 k-points, 576-point k-mesh for the density of states): 46 s on 16 vCPUs (AMD EPYC).", "Together these used 77 vCPU-minutes."]}}